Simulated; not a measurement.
{"material": "amorphous Be₁O₀.₆₁N₀.₂₆ on 4H-SiC", "family": "amorphous insulators on GaN and silicon carbide", "design": {"channel": "4H-SiC", "host": "Be", "guest": null, "share": 0.5, "nitrogen": 0.3}, "what": "one cell of amorphous Be₁O₀.₆₁N₀.₂₆", "formula": "Be86N22O53", "method": "Quenched from the melt with the learned potential PET-MAD, which also gave the vibrations, and relaxed with its cell in r²SCAN (our DFT code). The gap with vibrations is from one snapshot, so its difference from the gap at rest is noisy. A gap is at Γ. It passes over one filled level for every 20 anions, and up to as many empty ones that are spread over fewer than ten atoms. The optical permittivity is from r²SCAN in VASP.", "check_against_measurements": {"summary": "Barriers for holes were compared with 18 photoemission values from three groups, mostly of simple oxides on GaN. A change of insulator within one group's values was 0.63 eV off, against 1.03 eV for predicting no change, but among the metal oxides alone it was hardly better than predicting no change. Barriers for electrons failed the same check (1.6 eV off, no better than no change), and oxynitrides, the interface's own dipole and the other properties are unchecked.", "properties": {"barrier for holes": {"bar": "missed, with an error in a change of 0.63 eV, where 0.5 was allowed and predicting no change gives 1.03", "least_change_taken_as_resolved": "0.65 eV"}}, "failed": {"barrier for electrons": "an error in a change of 1.63 eV, against a bar of 0.50 and 1.60 for predicting no change"}}, "known_limit": "Against 12 measured cases on GaN and SiC, ten of this method's conduction edges were within about 0.8 eV, as often high as low. MgO's was about 3 eV too low, and that of an oxide of Al and Ti 1.5 eV too high. So a change in the barrier for electrons between insulators was no better than predicting none.", "caveats": ["By our own rule, a cell is partly crystallised if its cations' strongest Bragg peak is over half a perfect crystal's. Glassy ones have 0.15 to 0.4 of it, and some lie between.", "The hybrid's gaps of these glasses can miss those of real films by about 2 eV either way. Silica's is 9.9 eV against a measured 8.9 (Afanas'ev and Stesmans, 2000), and MgO's barriers on GaN are 2.3 eV for holes and 0.1 for electrons, against a measured 1.2 and 2.8 (Supardan and colleagues, 2019)."], "quench_ps": 15.3, "partly_crystallised": false, "density_g_cm3": 2.32, "optical_permittivity_zz": 3.054, "gap_ev": {"r2scan": 4.63, "hse06": 5.591, "dielectric_dependent_pbe0": 7.01, "dielectric_dependent_pbe0_with_vibrations": 6.564}, "cations": {"Be": {"anions_around": 3.407, "median_bond_angstrom": 1.63}}, "largest_force_left_ev_angstrom": 0.044, "structure_from_learned_potential": {"lattice_angstrom": [[11.154, 0.0, 0.0], [0.0, 11.154, 0.0], [0.0, 0.0, 11.154]], "sites_fractional": [["Be", 0.9242, 0.1463, 0.2102], ["N", 0.753, 0.1116, 0.524], ["Be", 0.7443, 0.0022, 0.4325], ["Be", 0.6165, 0.5199, 0.0945], ["Be", 0.8625, 0.5682, 0.4938], ["Be", 0.32, 0.7195, 0.6876], ["Be", 0.7881, 0.3248, 0.0424], ["Be", 0.3403, 0.0214, 0.8594], ["O", 0.1555, 0.629, 0.6297], ["Be", 0.5346, 0.5834, 0.8392], ["O", 0.8521, 0.3735, 0.1632], ["O", 0.6045, 0.0772, 0.889], ["N", 0.0088, 0.0826, 0.5873], ["Be", 0.7463, 0.4088, 0.2748], ["O", 0.6691, 0.7195, 0.3109], ["Be", 0.2606, 0.4671, 0.33], ["N", 0.6272, 0.9602, 0.3541], ["Be", 0.8631, 0.1076, 0.6157], ["O", 0.7033, 0.8748, 0.1334], ["Be", 0.5352, 0.9172, 0.5802], ["Be", 0.7445, 0.2357, 0.4557], ["O", 0.7825, 0.533, 0.619], ["O", 0.6816, 0.642, 0.0633], ["Be", 0.0434, 0.2256, 0.6337], ["Be", 0.1414, 0.0978, 0.3027], ["Be", 0.9904, 0.5668, 0.8962], ["Be", 0.9766, 0.194, 0.9744], ["Be", 0.1255, 0.6277, 0.7795], ["O", 0.0435, 0.2792, 0.4868], ["N", 0.4002, 0.3859, 0.3292], ["O", 0.7117, 0.2757, 0.3237], ["Be", 0.2512, 0.9013, 0.3083], ["Be", 0.2359, 0.8637, 0.8536], ["Be", 0.8038, 0.6662, 0.3337], ["O", 0.9221, 0.5435, 0.0122], ["Be", 0.3771, 0.2638, 0.4074], ["O", 0.2252, 0.9048, 0.1712], ["Be", 0.3517, 0.8799, 0.4874], ["Be", 0.3735, 0.4185, 0.8265], ["Be", 0.4486, 0.2714, 0.2446], ["Be", 0.1019, 0.8594, 0.1226], ["Be", 0.0996, 0.3916, 0.421], ["Be", 0.8133, 0.3977, 0.6685], ["Be", 0.9604, 0.7647, 0.1984], ["Be", 0.4145, 0.1577, 0.0255], ["Be", 0.0036, 0.9523, 0.6584], ["O", 0.2022, 0.181, 0.211], ["O", 0.8357, 0.7638, 0.9697], ["O", 0.8504, 0.6848, 0.1999], ["O", 0.9989, 0.1109, 0.3239], ["Be", 0.4644, 0.4788, 0.6616], ["Be", 0.6992, 0.9635, 0.2329], ["O", 0.1436, 0.3927, 0.293], ["Be", 0.2753, 0.5275, 0.6043], ["N", 0.9457, 0.9161, 0.7859], ["Be", 0.0627, 0.377, 0.7661], ["O", 0.4136, 0.0143, 0.7326], ["O", 0.0467, 0.8984, 0.9875], ["Be", 0.1677, 0.4357, 0.9605], ["O", 0.6777, 0.5984, 0.8312], ["O", 0.8724, 0.279, 0.9392], ["O", 0.4467, 0.661, 0.9135], ["Be", 0.0623, 0.9799, 0.8646], ["O", 0.4607, 0.5146, 0.1051], ["O", 0.8609, 0.9214, 0.4095], ["Be", 0.7382, 0.8784, 0.9977], ["N", 0.2042, 0.0108, 0.4031], ["N", 0.2879, 0.8323, 0.6085], ["O", 0.27, 0.5981, 0.2741], ["Be", 0.4753, 0.4921, 0.2511], ["Be", 0.9466, 0.9879, 0.0631], ["Be", 0.4862, 0.8075, 0.9304], ["O", 0.7527, 0.5217, 0.3939], ["O", 0.695, 0.2014, 0.0826], ["Be", 0.4061, 0.3941, 0.0535], ["Be", 0.5941, 0.3327, 0.7201], ["N", 0.1996, 0.9906, 0.7942], ["N", 0.3512, 0.8748, 0.9441], ["N", 0.1014, 0.4903, 0.8436], ["Be", 0.9277, 0.8187, 0.4745], ["N", 0.4204, 0.1483, 0.3246], ["Be", 0.7051, 0.7419, 0.173], ["O", 0.9655, 0.908, 0.1893], ["Be", 0.8593, 0.0221, 0.8319], ["N", 0.5144, 0.4443, 0.8021], ["N", 0.5495, 0.4113, 0.5554], ["N", 0.4834, 0.5958, 0.3904], ["N", 0.0404, 0.8483, 0.5616], ["O", 0.3198, 0.4192, 0.6917], ["N", 0.4412, 0.999, 0.5064], ["Be", 0.3302, 0.1201, 0.2118], ["O", 0.7925, 0.7547, 0.6837], ["N", 0.9464, 0.3313, 0.6952], ["O", 0.039, 0.1239, 0.8741], ["Be", 0.6192, 0.8211, 0.3997], ["Be", 0.4981, 0.1322, 0.8095], ["Be", 0.6969, 0.71, 0.9286], ["Be", 0.2752, 0.2914, 0.6441], ["Be", 0.5099, 0.0378, 0.3812], ["Be", 0.7487, 0.628, 0.7109], ["Be", 0.4735, 0.4576, 0.437], ["Be", 0.8359, 0.6441, 0.06], ["Be", 0.6746, 0.1047, 0.6528], ["O", 0.7941, 0.3438, 0.5291], ["N", 0.5517, 0.1951, 0.6812], ["O", 0.8858, 0.6941, 0.441], ["N", 0.5813, 0.7835, 0.5405], ["Be", 0.9606, 0.4312, 0.087], ["Be", 0.1022, 0.973, 0.5039], ["Be", 0.4949, 0.67, 0.5193], ["Be", 0.9131, 0.982, 0.2991], ["Be", 0.1002, 0.551, 0.53], ["O", 0.8025, 0.0729, 0.2372], ["Be", 0.9212, 0.7844, 0.7253], ["O", 0.3147, 0.4325, 0.9537], ["Be", 0.6239, 0.5878, 0.3377], ["N", 0.3525, 0.2209, 0.5448], ["N", 0.6222, 0.8349, 0.906], ["Be", 0.4379, 0.1026, 0.6169], ["Be", 0.1462, 0.3088, 0.1847], ["Be", 0.1568, 0.7746, 0.591], ["Be", 0.4908, 0.2768, 0.5772], ["O", 0.0937, 0.3729, 0.0665], ["N", 0.4604, 0.2747, 0.0988], ["O", 0.8138, 0.0068, 0.9698], ["Be", 0.0056, 0.1497, 0.4584], ["O", 0.0834, 0.7241, 0.1664], ["O", 0.9851, 0.4897, 0.4928], ["O", 0.2374, 0.7226, 0.8133], ["Be", 0.2022, 0.6562, 0.1664], ["O", 0.8103, 0.1252, 0.7487], ["O", 0.9781, 0.1246, 0.0915], ["O", 0.9935, 0.6907, 0.817], ["Be", 0.6979, 0.4516, 0.5182], ["O", 0.2106, 0.477, 0.4846], ["O", 0.4012, 0.6137, 0.6266], ["Be", 0.1512, 0.1312, 0.7958], ["Be", 0.311, 0.7268, 0.9374], ["Be", 0.3652, 0.6747, 0.3388], ["O", 0.1616, 0.251, 0.7175], ["O", 0.3401, 0.8094, 0.3646], ["O", 0.7256, 0.3562, 0.7714], ["Be", 0.9397, 0.3619, 0.545], ["Be", 0.6591, 0.4446, 0.8632], ["O", 0.663, 0.4068, 0.0039], ["Be", 0.3775, 0.5786, 0.0159], ["Be", 0.3336, 0.0873, 0.4475], ["O", 0.3826, 0.0524, 0.105], ["Be", 0.8445, 0.2641, 0.7989], ["Be", 0.9552, 0.811, 0.9053], ["Be", 0.7042, 0.0987, 0.98], ["Be", 0.6836, 0.8239, 0.6371], ["Be", 0.2949, 0.9512, 0.6869], ["Be", 0.6169, 0.9501, 0.8242], ["O", 0.2675, 0.6526, 0.0452], ["O", 0.6255, 0.4818, 0.2314], ["O", 0.3817, 0.155, 0.8928], ["Be", 0.722, 0.1856, 0.2223], ["Be", 0.3221, 0.936, 0.0751], ["O", 0.6404, 0.9561, 0.6799], ["Be", 0.5931, 0.2943, 0.0576]]}, "structure_after_r2scan": {"lattice_angstrom": [[11.124, 0.094, 0.071], [0.094, 11.149, 0.0], [0.071, 0.0, 11.145]], "sites_fractional": [["Be", 0.9225, 0.1454, 0.2092], ["N", 0.7535, 0.1134, 0.5239], ["Be", 0.7444, 0.0033, 0.4335], ["Be", 0.6169, 0.5205, 0.0939], ["Be", 0.8636, 0.5675, 0.4917], ["Be", 0.3195, 0.7178, 0.6883], ["Be", 0.7879, 0.3259, 0.0423], ["Be", 0.3387, 0.0196, 0.8596], ["O", 0.1576, 0.6284, 0.6306], ["Be", 0.5353, 0.5847, 0.8379], ["O", 0.8518, 0.3738, 0.1625], ["O", 0.6012, 0.0795, 0.8913], ["N", 0.0093, 0.0818, 0.5862], ["Be", 0.7467, 0.4087, 0.2736], ["O", 0.6677, 0.7198, 0.311], ["Be", 0.2639, 0.4672, 0.3309], ["N", 0.6282, 0.9596, 0.3567], ["Be", 0.8635, 0.1084, 0.6151], ["O", 0.6999, 0.8758, 0.1327], ["Be", 0.534, 0.918, 0.5826], ["Be", 0.7455, 0.2375, 0.4557], ["O", 0.7822, 0.5335, 0.6175], ["O", 0.6801, 0.643, 0.0634], ["Be", 0.0444, 0.2239, 0.6339], ["Be", 0.1404, 0.0972, 0.299], ["Be", 0.9894, 0.5661, 0.8938], ["Be", 0.9745, 0.1921, 0.9732], ["Be", 0.1266, 0.6268, 0.7797], ["O", 0.0474, 0.2778, 0.4859], ["N", 0.4032, 0.3861, 0.3296], ["O", 0.7109, 0.2766, 0.3241], ["Be", 0.2507, 0.9025, 0.3088], ["Be", 0.2324, 0.8631, 0.8547], ["Be", 0.8033, 0.6665, 0.3326], ["O", 0.9204, 0.5427, 0.0098], ["Be", 0.3783, 0.2639, 0.4078], ["O", 0.2218, 0.9072, 0.1721], ["Be", 0.3531, 0.8796, 0.4874], ["Be", 0.3742, 0.4186, 0.8274], ["Be", 0.449, 0.2704, 0.2438], ["Be", 0.101, 0.8588, 0.1229], ["Be", 0.1033, 0.3908, 0.4218], ["Be", 0.8134, 0.3976, 0.667], ["Be", 0.9588, 0.7644, 0.1994], ["Be", 0.4133, 0.1565, 0.0246], ["Be", 0.0036, 0.9518, 0.6578], ["O", 0.202, 0.1813, 0.209], ["O", 0.8348, 0.7641, 0.9689], ["O", 0.8496, 0.6851, 0.1982], ["O", 0.9974, 0.1116, 0.3222], ["Be", 0.4664, 0.479, 0.6627], ["Be", 0.6985, 0.9625, 0.2337], ["O", 0.1478, 0.3939, 0.2935], ["Be", 0.2769, 0.5261, 0.6063], ["N", 0.9457, 0.916, 0.7857], ["Be", 0.0623, 0.3758, 0.7667], ["O", 0.4156, 0.012, 0.7337], ["O", 0.0477, 0.8961, 0.9857], ["Be", 0.1681, 0.4356, 0.9604], ["O", 0.6787, 0.5984, 0.8308], ["O", 0.8722, 0.2795, 0.9383], ["O", 0.4471, 0.6619, 0.9144], ["Be", 0.0615, 0.9798, 0.8627], ["O", 0.4601, 0.5148, 0.106], ["O", 0.8626, 0.9215, 0.4108], ["Be", 0.7364, 0.8785, 0.9962], ["N", 0.203, 0.0133, 0.4028], ["N", 0.2901, 0.8303, 0.6081], ["O", 0.2708, 0.5993, 0.2774], ["Be", 0.4771, 0.4918, 0.2516], ["Be", 0.9445, 0.9864, 0.062], ["Be", 0.4848, 0.8089, 0.9297], ["O", 0.7537, 0.5215, 0.3925], ["O", 0.6946, 0.2013, 0.0839], ["Be", 0.4054, 0.3952, 0.0547], ["Be", 0.5946, 0.3322, 0.7196], ["N", 0.1996, 0.9893, 0.7921], ["N", 0.348, 0.8755, 0.9441], ["N", 0.1029, 0.4892, 0.8422], ["Be", 0.9285, 0.8171, 0.4747], ["N", 0.4196, 0.1482, 0.3242], ["Be", 0.7033, 0.743, 0.1728], ["O", 0.9628, 0.9076, 0.1882], ["Be", 0.8575, 0.0224, 0.8311], ["N", 0.515, 0.4454, 0.8027], ["N", 0.5513, 0.4104, 0.5555], ["N", 0.4839, 0.5961, 0.3917], ["N", 0.0415, 0.8469, 0.5604], ["O", 0.3212, 0.4179, 0.6936], ["N", 0.439, 0.999, 0.508], ["Be", 0.3316, 0.121, 0.2114], ["O", 0.7945, 0.755, 0.6838], ["N", 0.9469, 0.3311, 0.6943], ["O", 0.0393, 0.1235, 0.8731], ["Be", 0.6193, 0.8211, 0.4022], ["Be", 0.4946, 0.1325, 0.8101], ["Be", 0.6951, 0.7098, 0.928], ["Be", 0.2753, 0.2928, 0.6445], ["Be", 0.5087, 0.037, 0.382], ["Be", 0.7501, 0.6289, 0.7106], ["Be", 0.4752, 0.4573, 0.4377], ["Be", 0.8352, 0.645, 0.0585], ["Be", 0.6741, 0.1057, 0.6528], ["O", 0.7976, 0.3445, 0.527], ["N", 0.5494, 0.1954, 0.6831], ["O", 0.8863, 0.6935, 0.4383], ["N", 0.5817, 0.7825, 0.5443], ["Be", 0.9604, 0.4316, 0.0862], ["Be", 0.101, 0.9737, 0.5034], ["Be", 0.4958, 0.6699, 0.5211], ["Be", 0.9121, 0.9822, 0.2995], ["Be", 0.1021, 0.5505, 0.5313], ["O", 0.8009, 0.072, 0.2383], ["Be", 0.9224, 0.7848, 0.7251], ["O", 0.3152, 0.4348, 0.9549], ["Be", 0.6241, 0.5882, 0.3372], ["N", 0.3537, 0.2218, 0.5451], ["N", 0.6213, 0.8359, 0.9036], ["Be", 0.4371, 0.103, 0.6176], ["Be", 0.1481, 0.3105, 0.1845], ["Be", 0.1589, 0.774, 0.591], ["Be", 0.4899, 0.2774, 0.5785], ["O", 0.0948, 0.3747, 0.0675], ["N", 0.4593, 0.2738, 0.0977], ["O", 0.8117, 0.0063, 0.9693], ["Be", 0.0082, 0.1494, 0.4565], ["O", 0.0833, 0.7241, 0.1698], ["O", 0.988, 0.4898, 0.493], ["O", 0.237, 0.7219, 0.8143], ["Be", 0.2024, 0.6555, 0.1693], ["O", 0.81, 0.1264, 0.7488], ["O", 0.976, 0.1225, 0.0897], ["O", 0.9941, 0.6901, 0.8161], ["Be", 0.699, 0.4521, 0.5176], ["O", 0.2137, 0.4742, 0.4874], ["O", 0.4022, 0.6116, 0.6286], ["Be", 0.1528, 0.1307, 0.7957], ["Be", 0.3104, 0.7271, 0.9379], ["Be", 0.3659, 0.6754, 0.3404], ["O", 0.162, 0.2498, 0.7166], ["O", 0.3417, 0.8111, 0.3635], ["O", 0.7255, 0.3556, 0.7699], ["Be", 0.9426, 0.362, 0.5445], ["Be", 0.659, 0.4444, 0.8626], ["O", 0.6625, 0.4067, 0.0035], ["Be", 0.3771, 0.5786, 0.0162], ["Be", 0.3323, 0.088, 0.4478], ["O", 0.3832, 0.0508, 0.1048], ["Be", 0.8447, 0.264, 0.7983], ["Be", 0.955, 0.8105, 0.9047], ["Be", 0.7015, 0.0987, 0.9815], ["Be", 0.6837, 0.8243, 0.6399], ["Be", 0.2983, 0.9491, 0.6865], ["Be", 0.6131, 0.9527, 0.8237], ["O", 0.2666, 0.6538, 0.0466], ["O", 0.6263, 0.4832, 0.2307], ["O", 0.3759, 0.1543, 0.8931], ["Be", 0.7193, 0.1849, 0.2236], ["Be", 0.3197, 0.9372, 0.0755], ["O", 0.6412, 0.9576, 0.6798], ["Be", 0.5925, 0.2941, 0.0562]]}, "run_times": ["r²SCAN and HSE06 on the channel's crystal in our DFT code (8 atoms): 8 s on 16 vCPUs (Intel Xeon).", "melt, quench and vibrations of the glass with PET-MAD, 6 runs (161 atoms): 1,662 to 3,516 s each on 4 vCPUs (AMD EPYC, Intel Xeon).", "r²SCAN relaxation of the glass in our DFT code, 6 runs (161 atoms): 75 to 212 s each on 16 vCPUs (AMD EPYC).", "levels of the glass in our DFT code, once with HSE06 and twice with dielectric-dependent PBE0, 6 runs (161 atoms): 147 to 275 s each on 16 vCPUs (AMD EPYC).", "melt and quench of the insulator on the channel with PET-MAD, 10 runs (330 atoms): 1,388 to 2,759 s each on 16 vCPUs (AMD EPYC).", "r²SCAN relaxation of the stack in our DFT code, 10 runs (426 atoms): 173 to 332 s each on 16 vCPUs (Intel Xeon)."]}